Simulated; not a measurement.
{"series": "Guests making the same hops into vacancies of amorphous Zr₄₁Si₁₁N₄₈, in which only the guest changes", "guest": "La", "host": "amorphous Zr₄₁Si₁₁N₄₈", "what": "One La atom on a site of Zr, hopping into a vacancy of that site's element beside it. A real glass needn't diffuse by vacancies, which can close up, above all when it's warm.", "method": "Plane-wave PAW DFT in our DFT code, in neutral cells at the host's own lattice, with a Gaussian smearing of 0.1 eV and no vibrational terms. r²SCAN relaxed the atoms to about 0.025 eV/Å, and ran climbing-image elastic bands to 0.06, at the one k-point (¼, ¼, ¼) and without the program's default test that a top has only one unstable direction. Its energies are single points with a search for lower electronic states, on a shifted 2×2×2 mesh, with a smooth cutoff centred on 510 eV, and are extrapolated to no smearing. PBEsol and RPBE have the same structures, scaled to the host's volume in that functional, with no relaxation or search of their own, so a very low barrier can come out negative. They start from r²SCAN's state, or for a foreign guest from V to Ni afresh, with a moment on it.", "search": "The learned potential PET-MAD-S 1.6 tried 24 random vacancies, each with up to three of its nearest like atoms. 19 stayed open at both ends of a hop with a barrier, and each took its easiest such hop. r²SCAN ran 11 of them for the host's own atom, and these are among those that it confirmed. So they aren't a fair sample of all its sites, and probably favour that atom over a guest. A guest starts from that atom's band. The potential also relaxed three bowed paths for it, and r²SCAN ran the lowest that went another way, if that was about as low. Other neighbours' hops, and the vacancy's way back round the guest, weren't tried.", "definitions": "The substitution energy is that of exchanging a host atom for the guest, with both elements as reservoirs. It and the binding count from any lower state to which the host relaxed once its atom was put back (host_settled_by_eV). A vacancy's formation energy is against its own element too. The binding is positive where the guest makes the vacancy cheaper to form. The barrier is the path's top over its start. The activation over the host's own atom is the guest's barrier, less that atom's on the same hop and less the binding. An element's reference is its crystal, relaxed in each functional: double hexagonal close-packed La; hexagonal close-packed Zr. A rate is (kT/h) exp(−barrier/kT), with that prefactor assumed, for a guest that is already at the start. It ignores the hop back, and so is no rate of diffusion. Neighbours lie within 0.45 Å of the sum of the two covalent radii. Charges and volumes are Bader's, and are null where the program warned of unstable basins at or beside the guest, and for Be, whose charges proved erratic. Moments are Hirshfeld's, and in a host that is otherwise no magnet a small one on the cell alone may be an artefact. atoms_near lists those within 3.6 Å of the guest, by their x, y and z from it in Å. band is at the one k-point, and gives each image's distance of the guest from its start in Å, and its energy in eV. Of the other bands, an unfinished one was usually stopped as too high, so its top is no saddle, and one to no well ends under 0.05 eV below its top. band's_warnings are the program's own codes. estimated_change_at_a_relaxed_volume_eV comes from the pressures and the bulk modulus, and isn't included in any value.", "lab_check": "This sort of host hasn't been checked. In metallic glasses, changes between guests in the main method's mean activation over the host's own atom missed those in measured activation energies of diffusion by 105% of their size.", "known_errors": "Sites differ, and one guest's barriers in one host scatter by a median 60% of their mean. A missed path leaves a barrier too high. Twice as many bowed paths from another seed moved 48 barriers by a mean of 0.000 eV (0.0% of their mean size). Going from the one k-point to the mesh moved 1309 barriers of voids and vacancies by a mean of 0.05 eV (5% of their mean size), and a 3×3×3 mesh then moved 16 voids' barriers by a mean of 0.02 eV (1% of their mean size). VASP's r²SCAN, on the same structures, differed from 23 barriers by a mean of 0.005 eV (0.5% of their mean size). The test of a top's order left 13 voids' barriers unchanged, 12 of them in metallic glasses. Three more, in trial cells of nitrides, gave no comparison, as the repeat found a lower start. No larger cell was tried.", "the_host": {"cells": "3 periodic cells with no surface, chosen from four or five for a low energy and no strong Bragg peak, though so small a cell can be partly ordered or demixed. Learned potentials quenched them from the melt (NEP89, under 1 GPa, at about 100 and 500 K/ps; PET-MAD-S 1.6 at about 200 K/ps), with springs to keep hot anions from pairing. The learned PET-MAD-S 1.6 annealed each briefly and kept whichever of 430 or more local disturbances, swaps of unlike atoms among them, lowered it, and r²SCAN relaxed it to about zero stress. Such a glass can still settle further, and a deposited film can be more porous, less pure or crystalline.", "atoms_in_a_cell": {"N": 54, "Si": 12, "Zr": 46}, "in_r²SCAN_without_spin": {"density_g_cm3": 5.44, "one_cell's_rough_bulk_modulus_GPa": 140, "states_at_the_Fermi_level_per_eV_and_atom": 0.15}}, "over_the_hops": {"on_Zr_sites": {"substitution_energy_eV": {"count": 4, "mean": {"r²SCAN": 1.26, "PBEsol": 1.33, "RPBE": 1.2}, "r²SCAN's_range": [0.7, 2.12], "r²SCAN's_standard_error": 0.3, "methods'_agreement_beyond_0.05_eV": {"on_each_member's_sign": {"agree": 4, "disagree": 0}, "on_each_pair's_order": {"agree": 6, "disagree": 0}}}, "binding_to_the_vacancy_eV": {"count": 3, "mean": {"r²SCAN": 0.17, "PBEsol": 0.22, "RPBE": 0.25}, "r²SCAN's_range": [-0.16, 0.35], "r²SCAN's_standard_error": 0.17, "methods'_agreement_beyond_0.05_eV": {"on_each_member's_sign": {"agree": 3, "disagree": 0}, "on_each_pair's_order": {"agree": 2, "disagree": 0, "too_close_to_tell": 1}}}, "barrier_eV": {"count": 3, "mean": {"r²SCAN": 1.28, "PBEsol": 1.34, "RPBE": 1.21}, "r²SCAN's_range": [0.85, 2.01], "r²SCAN's_standard_error": 0.37, "methods'_agreement_beyond_0.05_eV": {"on_each_member's_sign": {"agree": 3, "disagree": 0}, "on_each_pair's_order": {"agree": 2, "disagree": 0, "too_close_to_tell": 1}}}, "activation_over_the_host's_own_atom_eV": {"count": 3, "mean": {"r²SCAN": -1.4, "PBEsol": -1.49, "RPBE": -1.33}, "r²SCAN's_range": [-1.7, -0.96], "r²SCAN's_standard_error": 0.22, "methods'_agreement_beyond_0.05_eV": {"on_each_member's_sign": {"agree": 3, "disagree": 0}, "on_each_pair's_order": {"agree": 2, "disagree": 1}}}}}, "hops": [{"hop": 1, "cell": 1, "between_sites_of": "Zr", "barrier_eV": {"r²SCAN": 2.01, "PBEsol": 2.09, "RPBE": 1.92}, "end_over_start_eV": {"r²SCAN": 1.24, "PBEsol": 1.26, "RPBE": 1.17}, "substitution_energy_eV": {"r²SCAN": 1.0, "PBEsol": 0.99, "RPBE": 0.95}, "binding_to_the_vacancy_eV": {"r²SCAN": 0.35, "PBEsol": 0.22, "RPBE": 0.31}, "activation_over_the_host's_own_atom_eV": {"r²SCAN": -0.96, "PBEsol": -0.91, "RPBE": -0.9}, "barrier_of_the_host's_own_atom_eV": {"r²SCAN": 2.61, "PBEsol": 2.78, "RPBE": 2.51}, "vacancy's_formation_energy_with_no_guest_eV": {"r²SCAN": 1.91, "PBEsol": 2.04, "RPBE": 1.53}, "log10_of_the_hop's_rate_per_s": {"100 °C": {"r²SCAN": -14.2, "PBEsol": -15.3, "RPBE": -13.1, "spread": 2.2}, "400 °C": {"r²SCAN": -1.9, "PBEsol": -2.5, "RPBE": -1.3, "spread": 1.2}}, "in_r²SCAN": {"with_no_vacancy": {"distance_from_the_site_Å": 0.4, "neighbours": {"N": {"count": 4, "shortest_Å": 2.32, "mean_Å": 2.49}, "Si": {"count": 1, "shortest_Å": 2.83, "mean_Å": 2.83}, "Zr": {"count": 11, "shortest_Å": 3.19, "mean_Å": 3.58}}, "charge_e": 1.53, "volume_Å³": 20.8, "moment_μB": 0.0}, "at_the_start": {"neighbours": {"N": {"count": 4, "shortest_Å": 2.38, "mean_Å": 2.48}, "Si": {"count": 1, "shortest_Å": 2.86, "mean_Å": 2.86}, "Zr": {"count": 10, "shortest_Å": 3.29, "mean_Å": 3.65}}, "charge_e": 1.67, "volume_Å³": 21.2, "moment_μB": 0.0, "cell's_moment_μB": 0.3, "atoms_near": "N -0.55 -0.97 2.10; N 1.37 1.69 -1.09; N 1.15 -2.21 -0.16; N -2.23 1.19 0.57; Si -1.98 -1.69 -1.18; Zr -1.71 1.09 2.58; Zr 2.47 2.21 0.57; Zr 0.07 -3.04 1.48; Zr -1.02 -0.30 -3.36; Zr 2.51 0.75 -2.44"}, "at_the_top": {"neighbours": {"N": {"count": 2, "shortest_Å": 2.21, "mean_Å": 2.3}, "Si": {"count": 2, "shortest_Å": 3.15, "mean_Å": 3.16}, "Zr": {"count": 8, "shortest_Å": 3.1, "mean_Å": 3.63}}, "charge_e": 1.61, "volume_Å³": 23.2, "moment_μB": 0.0, "atoms_near": "N 2.07 0.54 -0.53; N -2.04 -0.20 1.24; Zr -2.98 -0.58 -0.63; Si -0.07 2.31 2.14; Si -1.27 -2.87 -0.41; Zr -0.50 -1.74 -2.79; N -0.03 -2.08 2.62; Zr -1.11 -0.26 3.15; Zr 3.18 0.81 1.20; N -2.34 -0.64 -2.58"}, "moving_most_across_the_top": "the guest", "at_the_end": {"neighbours": {"N": {"count": 4, "shortest_Å": 2.2, "mean_Å": 2.66}, "Si": {"count": 2, "shortest_Å": 3.0, "mean_Å": 3.06}, "Zr": {"count": 10, "shortest_Å": 3.1, "mean_Å": 3.66}}, "charge_e": 1.56, "volume_Å³": 22.0, "moment_μB": 0.0, "cell's_moment_μB": 0.2}, "jump_Å": 2.44, "neighbours_left_behind": 8, "other_atoms_that_moved_over_1_Å": [], "band": [[0.0, 0.0], [0.2, 0.12], [0.5, 0.63], [1.0, 1.47], [1.5, 2.0], [2.0, 1.64], [2.3, 1.32], [2.4, 1.24]], "moved_with_spin": false, "rise_in_the_cell's_pressure_from_start_to_top_GPa": 0.32, "estimated_change_at_a_relaxed_volume_eV": {"barrier": -0.02}}}, {"hop": 2, "cell": 2, "between_sites_of": "Zr", "barrier_eV": {"r²SCAN": 0.85, "PBEsol": 0.95, "RPBE": 0.76}, "end_over_start_eV": {"r²SCAN": 0.45, "PBEsol": 0.45, "RPBE": 0.44}, "substitution_energy_eV": {"r²SCAN": 2.12, "PBEsol": 2.47, "RPBE": 2.1}, "binding_to_the_vacancy_eV": {"r²SCAN": 0.33, "PBEsol": 0.56, "RPBE": 0.52}, "activation_over_the_host's_own_atom_eV": {"r²SCAN": -1.53, "PBEsol": -1.8, "RPBE": -1.54}, "barrier_of_the_host's_own_atom_eV": {"r²SCAN": 2.05, "PBEsol": 2.2, "RPBE": 1.78}, "vacancy's_formation_energy_with_no_guest_eV": {"r²SCAN": 2.21, "PBEsol": 2.77, "RPBE": 2.02}, "log10_of_the_hop's_rate_per_s": {"100 °C": {"r²SCAN": 1.4, "PBEsol": 0.0, "RPBE": 2.6, "spread": 2.6}, "400 °C": {"r²SCAN": 6.8, "PBEsol": 6.0, "RPBE": 7.5, "spread": 1.5}}, "in_r²SCAN": {"with_no_vacancy": {"distance_from_the_site_Å": 0.5, "neighbours": {"N": {"count": 5, "shortest_Å": 2.39, "mean_Å": 2.45}, "Si": {"count": 1, "shortest_Å": 3.11, "mean_Å": 3.11}, "Zr": {"count": 9, "shortest_Å": 3.23, "mean_Å": 3.48}}, "charge_e": 1.72, "volume_Å³": 18.9, "moment_μB": 0.0}, "at_the_start": {"neighbours": {"N": {"count": 5, "shortest_Å": 2.28, "mean_Å": 2.44}, "Si": {"count": 1, "shortest_Å": 2.98, "mean_Å": 2.98}, "Zr": {"count": 11, "shortest_Å": 3.29, "mean_Å": 3.66}}, "charge_e": 1.75, "volume_Å³": 19.4, "moment_μB": 0.0, "atoms_near": "N 1.08 -1.53 -1.30; N 0.04 -0.60 2.29; N -1.65 1.84 -0.36; N 2.29 0.45 0.91; N 1.02 1.40 -1.87; Si -2.27 -1.16 -1.54; Zr -0.99 1.10 2.94; Zr -1.17 2.04 -2.35; Zr 2.02 -1.43 2.25; Zr 2.99 1.26 -0.84; Zr 1.29 -0.37 -3.13; Zr -3.41 0.84 0.15"}, "at_the_top": {"neighbours": {"N": {"count": 5, "shortest_Å": 2.21, "mean_Å": 2.65}, "Si": {"count": 1, "shortest_Å": 2.8, "mean_Å": 2.8}, "Zr": {"count": 10, "shortest_Å": 3.35, "mean_Å": 3.62}}, "charge_e": 1.75, "volume_Å³": 20.3, "moment_μB": 0.0, "atoms_near": "N 1.53 -0.69 -1.45; N 0.43 0.37 2.21; N -1.08 2.57 -0.07; Si -2.14 0.04 -1.81; N -0.59 -2.71 -0.47; N 2.56 1.51 1.00; N 1.33 2.30 -1.95; Zr 2.46 -0.31 2.25; Zr 0.59 -2.44 -2.25; Zr -0.56 2.20 2.50"}, "moving_most_across_the_top": "the guest", "at_the_end": {"neighbours": {"N": {"count": 5, "shortest_Å": 2.26, "mean_Å": 2.61}, "Si": {"count": 2, "shortest_Å": 2.98, "mean_Å": 3.3}, "Zr": {"count": 10, "shortest_Å": 3.18, "mean_Å": 3.65}}, "charge_e": 1.74, "volume_Å³": 19.7, "moment_μB": 0.0}, "jump_Å": 2.45, "neighbours_left_behind": 8, "other_atoms_that_moved_over_1_Å": [], "band": [[0.0, 0.0], [0.1, 0.21], [0.3, 0.48], [0.7, 0.74], [1.1, 0.91], [1.5, 0.81], [1.9, 0.64], [2.2, 0.54], [2.3, 0.52], [2.5, 0.47]], "moved_with_spin": false, "rise_in_the_cell's_pressure_from_start_to_top_GPa": -0.13, "estimated_change_at_a_relaxed_volume_eV": {"barrier": 0.01}}}, {"hop": 3, "cell": 2, "between_sites_of": "Zr", "no_barrier": "From both sites the guest relaxed to within 1 Å of one place, so it makes no hop between them.", "no_binding": "The guest's places with and without the vacancy are 2.6 Å apart, so the difference between two sites would count as binding.", "doubts": ["At the start, the guest lies over 1 Å from its place in the hop of the host's own atom."], "substitution_energy_eV": {"r²SCAN": 1.22, "PBEsol": 1.19, "RPBE": 1.19}, "barrier_of_the_host's_own_atom_eV": {"r²SCAN": 0.39, "PBEsol": 0.32, "RPBE": 0.45}, "vacancy's_formation_energy_with_no_guest_eV": {"r²SCAN": 4.47, "PBEsol": 4.95, "RPBE": 3.87}, "in_r²SCAN": {"with_no_vacancy": {"distance_from_the_site_Å": 0.4, "neighbours": {"N": {"count": 5, "shortest_Å": 2.43, "mean_Å": 2.5}, "Si": {"count": 1, "shortest_Å": 3.27, "mean_Å": 3.27}, "Zr": {"count": 9, "shortest_Å": 3.08, "mean_Å": 3.34}}, "charge_e": 1.63, "volume_Å³": 18.5, "moment_μB": 0.0}, "at_the_start": {"neighbours": {"N": {"count": 6, "shortest_Å": 2.28, "mean_Å": 2.49}, "Si": {"count": 1, "shortest_Å": 3.5, "mean_Å": 3.5}, "Zr": {"count": 11, "shortest_Å": 3.19, "mean_Å": 3.63}}, "charge_e": 1.85, "volume_Å³": 18.7, "moment_μB": 0.0, "atoms_near": "N 0.81 1.20 1.76; N -2.10 -0.08 -1.26; N 1.20 0.15 -2.14; N 2.16 -1.21 0.17; N -0.59 -2.47 -0.54; N -1.44 -0.96 2.02; Zr -1.30 1.32 -2.60; Zr 1.36 -3.05 -0.53; Zr -0.05 0.27 3.40; Zr 2.85 -0.04 1.90; Zr -2.07 -2.06 -1.92; Si -2.40 2.54 0.04; Zr -3.29 -0.60 1.03"}}}, {"hop": 4, "cell": 3, "between_sites_of": "Zr", "doubts": ["Some of these results are doubtful; see the notes after them."], "barrier_eV": {"r²SCAN": 0.97, "PBEsol": 0.98, "RPBE": 0.95}, "end_over_start_eV": {"r²SCAN": -1.4, "PBEsol": -1.33, "RPBE": -1.23}, "substitution_energy_eV": {"r²SCAN": 0.7, "PBEsol": 0.67, "RPBE": 0.56}, "binding_to_the_vacancy_eV": {"r²SCAN": -0.16, "PBEsol": -0.11, "RPBE": -0.08}, "activation_over_the_host's_own_atom_eV": {"r²SCAN": -1.7, "PBEsol": -1.74, "RPBE": -1.55}, "barrier_of_the_host's_own_atom_eV": {"r²SCAN": 2.83, "PBEsol": 2.83, "RPBE": 2.58}, "vacancy's_formation_energy_with_no_guest_eV": {"r²SCAN": 5.22, "PBEsol": 5.4, "RPBE": 4.23}, "log10_of_the_hop's_rate_per_s": {"100 °C": {"r²SCAN": -0.2, "PBEsol": -0.3, "RPBE": 0.1, "spread": 0.4}, "400 °C": {"r²SCAN": 5.9, "PBEsol": 5.8, "RPBE": 6.1, "spread": 0.3}}, "in_r²SCAN": {"with_no_vacancy": {"distance_from_the_site_Å": 0.2, "neighbours": {"N": {"count": 5, "shortest_Å": 2.33, "mean_Å": 2.43}, "Zr": {"count": 11, "shortest_Å": 3.34, "mean_Å": 3.69}}, "charge_e": 1.89, "volume_Å³": 20.3, "moment_μB": 0.0}, "at_the_start": {"neighbours": {"N": {"count": 5, "shortest_Å": 2.25, "mean_Å": 2.45}, "Zr": {"count": 10, "shortest_Å": 3.37, "mean_Å": 3.72}}, "charge_e": 1.91, "volume_Å³": 21.0, "moment_μB": 0.0, "atoms_near": "N 0.66 1.17 1.80; N -2.13 -0.51 0.78; N 1.48 -1.58 1.04; N 0.95 1.18 -1.91; N -1.60 -0.92 -2.17; Zr 1.61 -0.35 2.94; Zr -3.20 -1.17 -0.70; Zr -0.87 1.04 -3.20"}, "at_the_top": {"neighbours": {"N": {"count": 3, "shortest_Å": 2.17, "mean_Å": 2.3}, "Si": {"count": 1, "shortest_Å": 3.27, "mean_Å": 3.27}, "Zr": {"count": 7, "shortest_Å": 3.24, "mean_Å": 3.74}}, "charge_e": 1.91, "volume_Å³": 22.9, "moment_μB": 0.0, "atoms_near": "N 1.99 -0.12 0.86; N -1.10 -1.89 -0.14; N -1.71 1.84 -0.41; Zr -0.07 3.23 -0.27; Si -3.13 0.83 -0.51; N 1.90 -0.17 -2.69; N 1.52 2.92 1.14; N -1.30 -1.61 2.90"}, "moving_most_across_the_top": "the guest", "at_the_end": {"neighbours": {"N": {"count": 6, "shortest_Å": 2.37, "mean_Å": 2.52}, "Si": {"count": 2, "shortest_Å": 3.15, "mean_Å": 3.15}, "Zr": {"count": 11, "shortest_Å": 3.45, "mean_Å": 3.81}}, "charge_e": 1.93, "volume_Å³": 18.8, "moment_μB": 0.0}, "jump_Å": 3.29, "neighbours_left_behind": 9, "other_atoms_that_moved_over_1_Å": [], "band": [[0.0, 0.0], [0.3, 0.08], [0.8, 0.32], [1.3, 0.44], [1.6, 0.7], [1.9, 0.98], [2.4, 0.4], [2.9, -0.89], [3.2, -1.23], [3.3, -1.37], [3.3, -1.42]], "moved_with_spin": false, "rise_in_the_cell's_pressure_from_start_to_top_GPa": -0.13, "estimated_change_at_a_relaxed_volume_eV": {"barrier": 0.03}}, "notes_on_the_results": {"doubts": ["At the start, a host atom lies over 1 Å from its place in the hop of the host's own atom.", "At the end, a host atom lies over 1 Å from its place in the hop of the host's own atom."]}}], "run_times": ["r²SCAN relaxations and elastic bands in our DFT code, for a hop into a vacancy, 4 runs (111 atoms): 23 to 46 s each on one H200.", "searches for lower electronic states, and single points in r²SCAN, PBEsol and RPBE, in our DFT code, 7 runs (111 to 112 atoms): 25 to 129 s each on one H200.", "a search for paths on the learned potential PET-MAD-S 1.6, 4 runs (111 atoms): 383 to 797 s each on 4 vCPUs (AMD EPYC, Intel Xeon).", "r²SCAN relaxations and elastic bands in our DFT code, for a hop into a vacancy, 4 runs (111 atoms): 22 to 67 s each on one H100.", "searches for lower electronic states, and single points in r²SCAN, PBEsol and RPBE, in our DFT code, 8 runs (111 to 112 atoms): 31 to 118 s each on one H100.", "r²SCAN relaxations in our DFT code, of a guest on the host's site, 4 runs (112 atoms): 136 to 297 s each on 8 vCPUs (AMD EPYC 9755).", "r²SCAN relaxation of an element's crystal in our DFT code, 2 runs (2 to 4 atoms): 12 to 338 s each on 8 vCPUs (AMD EPYC).", "PBEsol relaxation of an element's crystal in our DFT code, 2 runs (2 to 4 atoms): 8 to 19 s each on 8 vCPUs (AMD EPYC).", "RPBE relaxation of an element's crystal in our DFT code, 2 runs (2 to 4 atoms): 9 to 20 s each on 8 vCPUs (AMD EPYC)."]}